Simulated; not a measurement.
{"reaction": "[Ce(C₂O₄)₂(H₂O)₄]⁻ + H₂O ⇌ [Ce(C₂O₄)₂(OH)(H₂O)₄]²⁻ + H⁺", "what": "Loss of a proton from Ce(III) with 2 × oxalate, at a net charge of −1", "ligand": {"name": "oxalate", "as_a_neutral_molecule": "C₂H₂O₄", "SMILES_without_its_movable_protons,_and_with_its_donors_numbered": "[O-:1]C(=[O:2])C([O-:3])=[O:4]"}, "about": "An equilibrium in water at 25 °C and infinite dilution, of the sort that decides what wet etches, cleans and polishes dissolve and keep in solution. A complex here has one central atom, and is given in its lowest form found, with whatever number of bound waters that has. Ions and ligands are crossed to fill series, so many of these species would really precipitate, polymerise or react further, or form too slowly to be seen, and none of that is considered.", "series": ["Loss of a proton from M(III) with 2 × oxalate, at a net charge of −1", "Loss of a proton from Ce(III) with 2 × L, at a net charge of −1", "Loss of a proton from Ce(III) with n × oxalate, at a net charge of +3 − 2n", "Loss of a proton from Ce(III) with 2 × oxalate, at a net charge of q"], "method": {"solvent": "There are two models of the water, both inside a continuum. The fuller one gives each solute 12 explicit outer waters, beyond any that are bound to its centre. The other has no outer waters. The continuum has no hydrogen bonds, and hydrates small or highly charged ions too weakly, so without outer waters a reaction that neutralises charge is often too favourable by many powers of ten.", "structures": "The learned potential OrbMol-v2, with a cheap continuum and corrections from DFT, searched the number of bound waters, the donors, the protons' places, the shape and the conformation. The lowest forms were then relaxed in B3LYP-D4 by PySCF, in C-PCM water with SMD's radii, with def2-SVP on H to F, def2-TZVP on heavier atoms (less the main groups' f functions), and diffuse functions on N, chalcogens and halogens. They were ranked by their free energy in ωB97M-V, the main method, less 8 kJ/mol for each bound water, which is our estimate of its gain from outer waters. The lowest was given outer waters, as were any close second and any likely form with one or two more bound waters, which may last only among outer ones. The lowest of those was then taken, by that method and the potential's vibrations, or by DFT's own where those were in doubt. It's used in every method. The model with no outer waters uses the form from which that cluster was begun, which needn't be its own lowest. Except under its clusters, a species is described below as it is with no outer waters.", "outer_waters": "The learned potential searched about 250 arrangements of the outer waters on that form, and B3LYP-D4 relaxed the whole of the likeliest cluster in which the solute keeps its protons and ligands. Its vibrations are from one-sided differences of DFT's forces, less the potential's estimate of their anharmonic error. A solute X has the chemical potential of X(H₂O)₁₂, less that of (H₂O)₁₂ at a twelfth of the liquid's concentration. One minimum so stands for the liquid's many arrangements. Bound waters may come off as it relaxes, which leaves more than 12 outer ones, and those further ones are subtracted at water's own chemical potential. The solute's conformation isn't searched again among the waters, so it may keep an inner hydrogen bond that they would really open. A free ligand, or an ion with only water's ligands, usually has the mean of two or three independent searches. Any CCSD(T) value with outer waters is ωB97M-V's, plus what CCSD(T) changes in the reaction without them, in which each proton is for this counted as H₃O⁺ less H₂O. There is none if a species has another form among the waters.", "free_energies": "All methods share the terms for nuclear motion: a rigid rotor with B3LYP-D4's unscaled harmonic vibrations, from differences of its forces, with Grimme's free-rotor entropy for modes under about 100 cm⁻¹. Small imaginary wavenumbers, which waters' nearly free turns often give, count as real. The terms include the spin's multiplicity and the symmetry number, which for a complex and its clusters is that of its donors on the nearest ideal polyhedron, halved if it's chiral and its ligand isn't. A linear complex has the whole molecule's, if that is larger. Other forms, conformers and orbital degeneracy aren't counted. Solutes are at 1 mol/L, and water is the pure liquid.", "stand_ins": "So it searched again, with a closed-shell element standing in for the centre, for the forms and outer waters of [Ce(C₂O₄)₂(H₂O)₄]⁻, and for the forms and outer waters of [Ce(C₂O₄)₂(OH)(H₂O)₂]²⁻. DFT relaxed both results with the real element, and the second was taken if it was clearly lower or a new form.", "energies": "Final energies are single points by PySCF, in the def2-TZVPD basis with density fitting, in SMD's continuum of water at 25 °C, with SMD18's radii for Br and I and at least 2 Å for each metal. Elements past Kr have def2's scalar-relativistic core potentials, and there is no other relativity, no spin–orbit coupling and no counterpoise correction. The second continuum is C-PCM, with 1.2 times the van der Waals radii (1.32 Å for H, and at least 2.4 Å for metals) and no surface tensions. The values in a vacuum are on the same structures. There most ions with two or more negative charges don't bind their last electrons, which only the basis holds in. Ce has def2-TZVP, with no diffuse functions. Open shells are unrestricted. Several fillings of the centre's open shell were tried where its levels lie close. ", "water": "With outer waters, a water molecule's chemical potential is the step from (H₂O)₁₂ to (H₂O)₁₃, by the means of about 16 searches of each. Without them, it's that of one molecule in the continuum, at 55.34 mol/L.", "protons": "With outer waters, the proton's chemical potential is calculated, as the step from (H₂O)₁₂ to H⁺(H₂O)₁₂. Without them it isn't calculated: its hydration free energy is −1112.5 kJ/mol, which Tissandier and colleagues derived from measurements (as given by Kelly, Cramer and Truhlar, J. Phys. Chem. B 111, 408).", "properties": "Charges, spins and Wiberg's bond orders are of ωB97M-V's orbitals in SMD, in intrinsic atomic orbitals that are built on the free atoms' Hartree–Fock orbitals. The frontier levels are that calculation's too, where the lowest empty one is often a diffuse state, and the dipole is about the centre of mass.", "tests": "Of 464 species that were searched again with twice the starts, 13 came out over 14 kJ/mol lower with outer waters, which is 2.5 powers of ten in a constant, and 13 as much higher. The largest fall was 25 kJ/mol. Of 925 searches of outer waters on ions that had several, 1 ended over 25 kJ/mol above their middle one, or the lower of two. Such a stray is left out, but wouldn't be noticed in a complex with a ligand, which nearly always has only one. In 189 reactions with no outer waters, ωB97M-V/def2-QZVPPD was 2.9 kJ/mol from the main method on average (4.2% of their free energies' mean size). In 189 reactions with no outer waters, ωB97M-V by Psi4 was 0.9 kJ/mol from the main method on average (1.3% of their free energies' mean size).", "runs": "The runs below include those on rival forms, whose warnings needn't apply to the forms that are used."}, "results": [{"model": "with 12 outer waters", "equation": "[Ce(C₂O₄)₂(H₂O)₄]⁻ + H₂O ⇌ [Ce(C₂O₄)₂(OH)(H₂O)₄]²⁻ + H⁺", "known_error": "Against 183 pKa values of complexes and oxoacids that were measured, or follow from measured constants, ωB97M-V's values with 12 outer waters were 1.6 powers of ten off on average (26% of their mean size), with a mean error of −0.3. The other methods' average misses were: PBE0-D3(BJ) 2.2, r²SCAN-D4 2.6, CCSD(T) 2.1 (on 81). Between like-charged cases that differ only in the ion or the ligand, the 1548 changes were off by 55% of their measured mean size, and 90% of the 1221 of a power of ten or more had the right sign. Within one oxidation state, the 563 changes were off by 80% of their measured mean size, and 85% of the 362 of a power of ten or more had the right sign. The check of ωB97M-V, whose marks were 2 powers of ten, 50% and 85%, was missed. For the 29 with this case's charges, the mean error was +0.0, with a standard deviation of 1.6. Too few have this ion or this ligand to give an error for those.", "scatter": "Independent searches of one solute's outer waters scatter by about 6 kJ/mol, which here is a standard deviation of about 1.4 in the value.", "pKa": {"ωB97M-V": 12.1, "PBE0-D3(BJ)": 11.8, "r²SCAN-D4": 9.5}, "agreement": "The 3 methods agree in sign, and span 2.6, or 21% of ωB97M-V's value. They share the structures and the model of the water, whose errors aren't in that spread."}, {"model": "with no outer waters", "equation": "[Ce(C₂O₄)₂(H₂O)₄]⁻ ⇌ [Ce(C₂O₄)₂(OH)(H₂O)₂]²⁻ + H₂O + H⁺", "known_error": "Against 184 pKa values of complexes and oxoacids that were measured, or follow from measured constants, ωB97M-V's values with no outer waters were 3.7 powers of ten off on average (61% of their mean size), with a mean error of −1.6. The other methods' average misses were: PBE0-D3(BJ) 3.7, r²SCAN-D4 3.6, LC-ωPBE-D3(BJ) 3.8, CCSD(T) 4.3 (on 98). Between like-charged cases that differ only in the ion or the ligand, the 1583 changes were off by 91% of their measured mean size, and 87% of the 1256 of a power of ten or more had the right sign. Within one oxidation state, the 564 changes were off by 118% of their measured mean size, and 85% of the 363 of a power of ten or more had the right sign. The check of ωB97M-V, whose marks were 2 powers of ten, 50% and 85%, was missed. For the 29 with this case's charges, the mean error was +2.8, with a standard deviation of 2.9. Too few have this ion or this ligand to give an error for those.", "pKa": {"ωB97M-V": 12.8, "PBE0-D3(BJ)": 13.7, "r²SCAN-D4": 13.5, "LC-ωPBE-D3(BJ)": 14.3}, "agreement": "The 4 methods agree in sign, and span 1.5, or 12% of ωB97M-V's value. They share the structures and the model of the water, whose errors aren't in that spread.", "in_another_continuum": {"ωB97M-V in C-PCM": 13.3}}], "free_energy's_parts_kJ_per_mol": {"ωB97M-V energy in a vacuum": 1542.2, "ωB97M-V SMD solvation": -281.4, "the protons' cited hydration": -1112.5, "B3LYP-D4 nuclear motion, with spin and symmetry": -75.0, "total with no outer waters": 73.3, "ωB97M-V change to the model with outer waters": -4.4, "total with 12 outer waters": 68.9}, "species": [{"species": "[Ce(C₂O₄)₂(H₂O)₄]⁻", "spin": "doublet", "spins_tried": ["doublet"], "ωB97M-V_⟨S²⟩": 0.75, "coordination_number": 8, "shape": "dodecahedral", "bonds_to_the_centre": [{"donor": "carboxyl O of C₂O₄", "B3LYP-D4_lengths_Å": [2.441, 2.443, 2.472, 2.475], "ωB97M-V_bond_orders": [0.43, 0.43, 0.4, 0.39]}, {"donor": "H₂O", "B3LYP-D4_lengths_Å": [2.638, 2.639, 2.646, 2.65], "ωB97M-V_bond_orders": [0.26, 0.26, 0.26, 0.25]}], "ωB97M-V_charges_e": {"Ce": 1.4, "C₂O₄, on average": -1.49, "H₂O, on average": 0.14}, "ωB97M-V_spin_on_the_centre": 1.01, "most_positive_proton": {"on": "O", "ωB97M-V_charge_e": 0.426, "B3LYP-D4_bond_length_Å": 0.97}, "ωB97M-V_levels_eV": {"highest filled": -8.414, "lowest empty": 0.473}, "ωB97M-V_dipole_D": 36.36, "ωB97M-V_SMD_solvation_energy_kJ_per_mol": -615.1, "B3LYP-D4_zero_point_energy_kJ_per_mol": 378.4, "symmetry_number": 1.0, "searched": {"relaxations by the learned potential": 1260, "constitutions ranked by DFT": 140, "forms that DFT began to relax": 25}, "other_forms": [{"form": "[Ce(C₂O₄)₂(H₂O)₃]⁻", "spin": "doublet", "shape": "capped octahedral", "donors": {"carboxyl O of C₂O₄": 4, "H₂O": 3}, "free_energy_above_it_with_no_outer_waters_kJ_per_mol": {"ωB97M-V": 2.0, "PBE0-D3(BJ)": -3.4, "r²SCAN-D4": 1.8, "LC-ωPBE-D3(BJ)": -3.9}}, {"form": "[Ce(C₂O₄)₂(H₂O)₂]⁻", "spin": "doublet", "shape": "trigonal prismatic", "donors": {"carboxyl O of C₂O₄": 4, "H₂O": 2}, "free_energy_above_it_with_no_outer_waters_kJ_per_mol": {"ωB97M-V": 10.1, "PBE0-D3(BJ)": -0.5, "r²SCAN-D4": 9.7, "LC-ωPBE-D3(BJ)": -1.2}}], "B3LYP-D4_harmonic_wavenumbers_cm⁻¹": "18 26 28 38 42 50 59 72 75 82 84 90 95 101 103 109 118 147 152 175 177 186 187 203 207 216 225 253 272 298 319 332 336 358 364 372 398 472 480 497 498 572 572 766 767 863 864 889 893 1326 1327 1436 1441 1567 1567 1570 1570 1639 1641 1642 1648 3757 3758 3760 3762 3835 3835 3839 3840", "B3LYP-D4_atoms_Å": "Ce 0.000 0.000 0.000; O 0.230 -1.945 -1.513; C -0.520 -2.097 -2.530; O -0.466 -3.030 -3.347; C -1.604 -0.973 -2.731; O -1.603 -0.059 -1.840; O -2.367 -1.038 -3.705; O -0.134 2.457 -0.232; C 0.730 3.119 -0.896; O 0.746 4.349 -1.050; C 1.862 2.252 -1.563; O 1.779 0.998 -1.344; O 2.736 2.818 -2.234; O 2.101 -1.388 0.791; O 0.809 0.799 2.381; O -2.217 0.826 1.194; O -1.160 -1.991 1.300; H 2.226 -2.173 0.234; H 2.060 -1.728 1.699; H 1.031 0.106 3.022; H 0.181 1.378 2.840; H -3.007 0.331 0.924; H -2.401 1.746 0.944; H -1.241 -1.884 2.261; H -0.723 -2.848 1.177", "its_clusters_with_outer_waters": [{"hydrogen_bonds_given_to_the_outer_waters": 7, "hydrogen_bonds_taken_from_them": 10, "ωB97M-V_charge_on_them_e": -0.17, "B3LYP-D4_bonds_to_the_centre_Å": {"carboxyl O of C₂O₄": [2.471, 2.494, 2.5, 2.5], "H₂O": [2.567, 2.625, 2.651, 2.654]}, "ωB97M-V_chemical_potential_less_that_with_no_outer_waters_kJ_per_mol": -20.5}], "the_first_cluster's_B3LYP-D4_atoms_Å": "Ce 0.000 0.000 0.000; O -0.267 -2.051 -1.404; C -1.407 -2.391 -1.852; O -1.743 -3.538 -2.193; C -2.440 -1.222 -1.953; O -2.069 -0.139 -1.397; O -3.516 -1.399 -2.547; O -0.260 2.401 -0.621; C 0.039 2.803 -1.792; O -0.358 3.857 -2.315; C 0.972 1.837 -2.600; O 1.173 0.707 -2.056; O 1.443 2.217 -3.686; O 2.031 -1.540 0.308; O -0.531 -0.189 3.743; O -1.762 1.088 1.660; O -0.948 -1.862 1.590; H 1.744 -2.418 0.646; H 2.712 -1.193 0.931; H -0.768 -0.096 4.695; H -1.162 0.360 3.227; H -2.734 0.924 1.494; H -1.650 2.051 1.645; H -0.801 -1.510 2.496; H -0.380 -2.666 1.498; O 1.281 1.034 2.078; H 0.777 0.647 2.833; H 1.061 2.000 2.071; O 3.739 -0.135 1.950; H 3.981 -0.504 2.813; H 2.932 0.408 2.117; O -4.330 0.564 1.153; H -4.352 1.004 0.270; H -4.183 -0.396 0.978; O 0.218 -5.265 -1.189; H 0.978 -4.866 -1.663; H -0.542 -4.742 -1.542; O -4.668 -3.586 -3.752; H -4.113 -4.369 -3.622; H -4.178 -2.861 -3.298; O -3.608 -2.102 0.872; H -2.664 -2.069 1.155; H -4.041 -2.690 1.508; O 0.534 3.643 1.684; H 0.142 3.360 0.826; H -0.216 3.935 2.224; O 1.931 -3.372 -2.436; H 1.183 -2.846 -2.064; H 2.694 -3.115 -1.897; O 1.322 4.596 -5.059; H 1.298 3.783 -4.501; H 0.684 5.193 -4.641; O -2.831 4.378 -1.151; H -1.922 4.274 -1.523; H -2.688 4.630 -0.226; O -4.001 1.819 -1.309; H -3.262 1.179 -1.436; H -3.575 2.702 -1.223; O 0.788 -3.906 1.114; H 0.559 -4.463 0.323; H 1.074 -4.520 1.806; O -1.104 -0.004 6.439; H -0.839 0.844 6.830; H -2.052 -0.074 6.635"}, {"species": "[Ce(C₂O₄)₂(OH)(H₂O)₂]²⁻", "spin": "doublet", "spins_tried": ["doublet"], "ωB97M-V_⟨S²⟩": 0.751, "coordination_number": 7, "shape": "distorted capped trigonal prismatic", "bonds_to_the_centre": [{"donor": "carboxyl O of C₂O₄", "B3LYP-D4_lengths_Å": [2.459, 2.466, 2.478, 2.479], "ωB97M-V_bond_orders": [0.41, 0.41, 0.39, 0.39]}, {"donor": "OH", "B3LYP-D4_lengths_Å": [2.317], "ωB97M-V_bond_orders": [0.66]}, {"donor": "H₂O", "B3LYP-D4_lengths_Å": [2.643, 2.907], "ωB97M-V_bond_orders": [0.25, 0.15]}], "ωB97M-V_charges_e": {"Ce": 1.42, "C₂O₄, on average": -1.51, "OH": -0.54, "H₂O, on average": 0.07}, "ωB97M-V_spin_on_the_centre": 1.01, "most_positive_proton": {"on": "O", "ωB97M-V_charge_e": 0.425, "B3LYP-D4_bond_length_Å": 0.971}, "ωB97M-V_levels_eV": {"highest filled": -8.107, "lowest empty": 0.628}, "ωB97M-V_dipole_D": 22.89, "ωB97M-V_SMD_solvation_energy_kJ_per_mol": -865.7, "B3LYP-D4_zero_point_energy_kJ_per_mol": 285.0, "symmetry_number": 0.5, "searched": {"relaxations by the learned potential": 448, "constitutions ranked by DFT": 56, "forms that DFT began to relax": 18}, "other_forms": [{"form": "[Ce(C₂O₄)₂(OH)(H₂O)]²⁻", "spin": "doublet", "shape": "trigonal prismatic", "donors": {"carboxyl O of C₂O₄": 4, "OH": 1, "H₂O": 1}, "free_energy_above_it_with_no_outer_waters_kJ_per_mol": {"ωB97M-V": -8.9, "PBE0-D3(BJ)": -10.3, "r²SCAN-D4": -7.1, "LC-ωPBE-D3(BJ)": -12.3}}, {"form": "[Ce(C₂O₄)₂(OH)]²⁻", "spin": "doublet", "shape": "trigonal bipyramidal", "donors": {"carboxyl O of C₂O₄": 4, "OH": 1}, "free_energy_above_it_with_no_outer_waters_kJ_per_mol": {"ωB97M-V": -2.6, "PBE0-D3(BJ)": -8.7, "r²SCAN-D4": 0.3, "LC-ωPBE-D3(BJ)": -11.9}}], "B3LYP-D4_harmonic_wavenumbers_cm⁻¹": "18 26 31 36 42 46 48 63 68 74 80 82 99 107 175 182 191 197 207 224 247 264 264 330 332 336 341 370 461 471 478 497 498 571 572 766 766 847 862 863 888 892 1326 1328 1437 1442 1565 1591 1636 1638 1640 1644 3265 3758 3813 3818 3836", "B3LYP-D4_atoms_Å": "Ce 0.000 0.000 0.000; O 2.352 -0.149 -0.768; C 3.334 0.175 -0.024; O 4.534 0.129 -0.337; C 2.940 0.678 1.415; O 3.839 1.035 2.193; O 1.691 0.674 1.664; O -1.125 -0.766 2.048; C -1.543 -1.960 2.197; O -2.155 -2.402 3.182; C -1.232 -2.932 0.996; O -0.644 -2.393 0.002; O -1.567 -4.123 1.089; O -1.003 2.056 -0.366; O -0.084 -0.407 -2.610; O -2.791 0.157 -0.799; H -0.639 2.675 -1.016; H 0.796 -0.387 -3.021; H -0.608 0.241 -3.107; H -2.867 -0.096 -1.731; H -2.368 1.057 -0.806", "forms_compared_with_outer_waters": {"about": "Each is from its own search, and as DFT left it. Their free energies are by ωB97M-V and the learned potential's vibrations, and are unsure by about 10 kJ/mol. ", "forms": [{"form": "[Ce(C₂O₄)₂(OH)(H₂O)₄]²⁻", "spin": "doublet", "shape": "capped square antiprismatic", "donors": {"carboxyl O of C₂O₄": 4, "OH": 1, "H₂O": 4}, "free_energy_kJ_per_mol": 0}, {"form": "[Ce(C₂O₄)₂(OH)(H₂O)₂]²⁻", "spin": "doublet", "shape": "capped trigonal prismatic", "donors": {"carboxyl O of C₂O₄": 4, "OH": 1, "H₂O": 2}, "free_energy_kJ_per_mol": 29}, {"form": "[Ce(C₂O₄)₂(OH)(H₂O)]²⁻", "spin": "doublet", "shape": "trigonal prismatic", "donors": {"carboxyl O of C₂O₄": 4, "OH": 1, "H₂O": 1}, "free_energy_kJ_per_mol": 45}]}, "its_clusters_with_outer_waters": [{"its_form_in_this_cluster": {"form": "[Ce(C₂O₄)₂(OH)(H₂O)₄]²⁻", "spin": "doublet", "shape": "capped square antiprismatic", "donors": {"carboxyl O of C₂O₄": 4, "OH": 1, "H₂O": 4}}, "hydrogen_bonds_given_to_the_outer_waters": 6, "hydrogen_bonds_taken_from_them": 10, "ωB97M-V_charge_on_them_e": -0.39, "B3LYP-D4_bonds_to_the_centre_Å": {"carboxyl O of C₂O₄": [2.494, 2.526, 2.532, 2.575], "OH": [2.484], "H₂O": [2.589, 2.703, 2.747, 2.748]}, "ωB97M-V_chemical_potential_less_that_with_no_outer_waters_kJ_per_mol": -40.9}], "the_first_cluster's_B3LYP-D4_atoms_Å": "Ce 0.000 0.000 0.000; O 2.356 -0.694 -0.590; C 3.055 -1.359 0.236; O 4.007 -2.105 -0.055; C 2.630 -1.197 1.734; O 3.238 -1.846 2.603; O 1.663 -0.395 1.926; O -1.333 -1.000 1.855; C -1.345 -2.236 2.114; O -1.915 -2.776 3.085; C -0.565 -3.147 1.107; O 0.045 -2.525 0.182; O -0.583 -4.382 1.258; O -1.377 1.671 -1.218; O 0.274 -0.374 -2.663; O -2.416 -0.809 -1.029; H -1.890 2.302 -0.695; H 1.126 -0.564 -3.127; H -0.130 0.379 -3.161; H -2.239 -1.382 -1.803; H -2.366 0.121 -1.356; O 1.272 2.279 -0.857; H 0.388 2.415 -1.265; H 1.906 2.014 -1.563; O -0.556 1.848 1.726; H 0.242 2.402 1.882; H -0.925 1.625 2.610; O 1.780 -2.218 4.971; H 1.403 -1.312 5.009; H 2.327 -2.169 4.156; O 0.798 -3.959 -2.021; H 0.095 -3.610 -2.606; H 0.601 -3.506 -1.165; O 3.340 -3.082 -2.636; H 2.434 -3.426 -2.429; H 3.664 -2.727 -1.778; O -3.056 -0.941 4.717; H -2.646 -1.637 4.134; H -2.931 -1.263 5.622; O -1.065 1.748 -3.767; H -1.262 1.856 -2.775; H -0.478 2.483 -3.996; O -1.365 -2.454 -3.134; H -1.722 -2.433 -4.034; H -0.739 -1.685 -3.076; O 2.579 -0.921 -4.066; H 2.422 -1.190 -4.983; H 2.919 -1.732 -3.596; O -1.572 1.276 4.240; H -1.915 2.001 4.782; H -2.146 0.487 4.435; O 1.086 0.460 4.492; H 0.152 0.762 4.468; H 1.285 0.191 3.564; O 3.322 1.171 -2.338; H 3.139 0.696 -3.172; H 3.139 0.468 -1.672; O 1.827 3.238 1.635; H 1.792 4.205 1.673; H 1.738 3.013 0.679; O -2.154 -6.040 2.799; H -1.985 -6.889 2.365; H -1.611 -5.391 2.291"}], "run_times": ["a search by a learned potential (OrbMol-v2, with a cheap continuum), with single points by B3LYP-D4 in C-PCM water in PySCF (34 atoms): 1,392 s on 16 vCPUs (AMD EPYC).", "relaxation of the likeliest forms by B3LYP-D4 in C-PCM water, in PySCF, 5 runs (25 to 31 atoms): 785 to 4,668 s each on 16 vCPUs (AMD EPYC, Intel Xeon).", "a search by a learned potential (OrbMol-v2, with a cheap continuum), with single points and forces by B3LYP-D4 in C-PCM water in PySCF, 3 runs (31 to 34 atoms): 3,682 to 4,536 s each on 16 vCPUs (AMD EPYC, Intel Xeon).", "a search by a learned potential (OrbMol-v2, with a cheap continuum and a closed-shell stand-in for the centre), with single points by B3LYP-D4 in C-PCM water in PySCF (34 atoms): 3,996 s on 16 vCPUs (Intel Xeon).", "a search by a learned potential (OrbMol-v2, with a cheap continuum and a closed-shell stand-in for the centre), with single points and forces by B3LYP-D4 in C-PCM water in PySCF, 2 runs (33 to 34 atoms): 4,022 to 4,316 s each on 16 vCPUs (Intel Xeon).", "relaxation of the likeliest forms by B3LYP-D4 in C-PCM water, in PySCF, 2 runs (33 to 34 atoms): 3,367 to 4,263 s each on 32 vCPUs (AMD EPYC, Intel Xeon).", "a search by a learned potential (OrbMol-v2, with a cheap continuum), with single points by B3LYP-D4 in C-PCM water in PySCF (3 atoms): 18 s on 8 vCPUs (AMD EPYC).", "relaxation of the likeliest forms by B3LYP-D4 in C-PCM water, in PySCF (3 atoms): 17 s on 4 vCPUs (AMD EPYC).", "vibrations by B3LYP-D4 in C-PCM water, in PySCF (3 atoms): 5 s on 4 vCPUs (AMD EPYC).", "def2-TZVPD single points in PySCF, in four functionals in SMD water, and in ωB97M-V also in C-PCM and a vacuum (3 atoms): 11 s on 4 vCPUs (AMD EPYC).", "def2-TZVPD single points in PySCF, in four functionals in SMD water, and in ωB97M-V also in C-PCM and a vacuum, 10 runs (15 to 27 atoms): 716 to 2,866 s each on 8 vCPUs (AMD EPYC, Intel Xeon).", "def2-TZVPD single points in PySCF, in four functionals in SMD water, and in ωB97M-V also in C-PCM and a vacuum, 2 runs (28 to 31 atoms): 1,207 to 1,361 s each on 16 vCPUs (AMD EPYC).", "vibrations by B3LYP-D4 in C-PCM water, in PySCF, 3 runs (21 to 25 atoms): 917 to 1,334 s each on 32 vCPUs (AMD EPYC, Intel Xeon).", "vibrations by B3LYP-D4 in C-PCM water, in PySCF, 3 runs (15 to 19 atoms): 1,016 to 1,431 s each on 16 vCPUs (AMD EPYC, Intel Xeon).", "a search for forms with more bound waters by a learned potential (OrbMol-v2, with a cheap continuum), with single points by B3LYP-D4 in C-PCM water in PySCF, 2 runs (27 to 28 atoms): 244 to 437 s each on 16 vCPUs (AMD EPYC).", "a search of outer waters by a learned potential (OrbMol-v2, with a cheap continuum), 5 runs (54 to 64 atoms): 926 to 1,589 s each on 32 vCPUs (AMD EPYC, Intel Xeon).", "relaxation with outer waters by B3LYP-D4 in C-PCM water, in PySCF, 10 runs (54 to 64 atoms): 2,077 to 6,689 s each on 32 vCPUs (AMD EPYC, Intel Xeon).", "a search of outer waters by a learned potential (OrbMol-v2, with a cheap continuum), with a closed-shell stand-in for the centre, 5 runs (54 to 64 atoms): 1,155 to 1,990 s each on 32 vCPUs (AMD EPYC, Intel Xeon).", "def2-TZVPD single points in PySCF, in three functionals in SMD water, 3 runs (61 to 64 atoms): 1,677 to 1,875 s each on 60 vCPUs (AMD EPYC, Intel Xeon).", "vibrations with outer waters by B3LYP-D4 in C-PCM water, in PySCF, 23 runs (61 to 64 atoms): 2,551 to 6,389 s each on 32 vCPUs (AMD EPYC, Intel Xeon).", "def2-TZVPD single points in PySCF, in three functionals in SMD water, 2 runs (54 to 57 atoms): 2,216 to 2,468 s each on 32 vCPUs (AMD EPYC)."]}